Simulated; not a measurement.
{"formula": "CsCu2I3", "space_group": "Cmcm", "property": "relaxed structure and ground state", "method": {"name": "vdW-DF2", "program": "VASP 6.6.1", "in_general": "The crystal is relaxed with density functional theory in VASP, a plane-wave PAW code, using vdW-DF2, a nonlocal van der Waals functional, with spin. DFT starts from a learned potential's guess (PET-MAD or PET-OMat) where that lies near the starting structure, and from the starting structure too where the guess goes far. A few collinear magnetic orders are tried wherever a moment survives, and the relaxation keeps the starting symmetry unless such an order lowers it. All this is at 0 K, for perfectly ordered crystals, without zero-point energy, spin–orbit coupling or a Hubbard U. VASP gives the energies, forces and stresses, and our own optimiser moves the atoms and the cell, with the stress corrected for the finite cutoff.", "caveats": ["Spin–orbit coupling, which is left out, may narrow this gap. In our tests on 207 iodides, pooled over methods from PBE and r²SCAN to hybrids and G₀W₀, it took 0.2 eV off the gap in the median, and up to 0.5."]}, "caution": "Some of these results are doubtful; see the notes after them.", "structure": {"cell": {"a": 11.6, "b": 13.979, "c": 5.865}, "sites": [["Cs", "4c", 0, 0.1914, 0.25], ["Cu", "8e", 0.3308, 0, 0], ["I", "4c", 0, 0.6099, 0.25], ["I", "8g", 0.2136, 0.8718, 0.25]], "relaxed_in": "vdW-DF2", "starting_structure": "a measured one from the Crystallography Open Database", "before_relaxation": {"space_group": "Cmcm", "cell": {"a": 10.548, "b": 13.172, "c": 6.097}, "sites": [["Cs", "4c", 0, 0.1722, 0.25], ["Cu", "8e", 0.351, 0, 0], ["I", "4c", 0, 0.6204, 0.25], ["I", "8g", 0.217, 0.881, 0.25]]}}, "values": {"volume_Å3_per_atom": 39.63, "density_g_per_cm3": 4.47, "formation_energy_eV_per_atom": -0.697, "band_gap_eV": 1.8, "least_direct_gap_eV": 1.8, "magnetic_order": "none"}, "measured": ["Measured at an unlisted temperature: a = 10.548 Å, b = 13.172 Å and c = 6.097 Å (Jiang et al., RSC Advances, 2023; COD 7246302). The relaxed volume is 12.3% larger. In the measured cell, the relaxed fractional coordinates put every atom within 0.26 Å of its measured place."], "notes_on_the_results": {"notes": ["Relaxed CsCu₂I₃: space group Cmcm, 12 atoms in the primitive cell, 39.63 Å³ per atom, 4.47 g/cm³", "Neighbours: Cs has 8 I (4 at 3.94, 2 at 4.04 and 2 at 4.17 Å). Cu has 4 I (2 at 2.69 and 2 at 2.89 Å) and 2 Cu at 2.93 Å [CuI₄ tetrahedron, angles 95 to 119°]. I1 has 4 Cu at 2.89 Å and 2 Cs at 4.04 Å. I2 has 2 Cu at 2.69 Å (66° apart) and 3 Cs (2 at 3.94 and 1 at 4.17 Å).", "DFT ends in this structure from the starting structure. From a learned potential's guess it ends in another form, which isn't clearly lower.", "Formation energy: −0.697 eV per atom, from bcc Cs (space group Im-3m), fcc Cu (space group Fm-3m) and solid I₂ (space group Cmce).", "Magnetism: no moments survive from a start with parallel spins.", "Band gap (vdW-DF2): 1.80 eV, direct, at Γ. Spin–orbit coupling, which is left out, may narrow this gap. In our tests on 207 iodides, pooled over methods from PBE and r²SCAN to hybrids and G₀W₀, it took 0.2 eV off the gap in the median, and up to 0.5."]}, "run_times": {"this_calculation": ["VASP, vdW-DF2 single point, 2 runs (12 atoms, 16 k-points, spin-polarised, light settings): 58 to 79 s each on 16 vCPUs.", "The learned potential PET-OMat, finite-difference Hessian to precondition DFT's relaxation, 7 runs (12 atoms): 8 to 11 s each on 4 vCPUs (Intel Xeon), summing to 61 s.", "VASP, vdW-DF2 relaxation, 7 runs (12 atoms): from 2.9 min (8 k-points, 3 steps) to 7.8 min (48 k-points, 5 steps) on 16 vCPUs (AMD EPYC), summing to 36 min.", "VASP, vdW-DF2 single point with band energies (12 atoms, 24 k-points, bands at 52 k-points): 2.8 min on 16 vCPUs (AMD EPYC).", "Together these used 11 vCPU-hours."]}}